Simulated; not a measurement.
{"material": "amorphous SiO₂/largely crystalline HfO₂ with an oxide layer of 75% Lu and 25% Sc", "family": "dipole layers between amorphous silica and largely crystalline hafnia", "design": {"dopant": "Sc", "codopant": "Lu", "share": 75}, "added_cations_1e14_per_cm2": {"Lu": 5.44, "Sc": 1.81}, "method": "Learned potentials made this structure. NEP89 quenched the two films, and PET-MAD relaxed them, and then, with every mass set to 25 u, melted the middle of the stack at 5000 K, held it at 3200 K for 4.5 ps, cooled it to 1400 K in 9 ps and then to 100 K, and relaxed it. r²SCAN at 500 eV (PAW, Γ point, dipole correction) then relaxed it for up to 12 steps, towards 0.12 eV/Å. Atoms tagged 0 stayed where the potentials put them, and those tagged 2 moved as one body. The undoped stacks' and crystalline oxides' values were calculated beforehand in the DFT code, with the same PAW files. A threshold shift is the vacuum step of a blank, which is the same stack with a layer of HfO₂, less this stack's.", "check_against_measurements": "This method missed its check: for six elements, differences between mean shifts were 0.32 V off, where 0.25 was allowed and predicting no change gives 0.44. That supports a large change's direction, and not its size. The other quantities are unchecked. No measured shift was compared for Lu. Measured with Sc alone, in other stacks: −0.05 V for a whole film of its oxide, with fixed charge taken out (Adachi et al., ECS Transactions 11(4), 157, 2007).", "limits": "There is no silicon channel, gate metal or fixed charge, and the layer was put at the interface by hand. The potentials have no explicit long-range electrostatics. PET-MAD's energies favour large dipoles more than r²SCAN's do, so it probably exaggerates differences between layers. The slab's free faces can set its gap. The melt's height is fixed by an assumed volume for each oxide, which the added thickness mostly repeats.", "note": "This is one small glass. Its step scatters from glass to glass by 0.6 to 1.2 V, depending on the layer, so only the mean of many is a prediction. A state's shares are as the DFT code divides it among the atoms, and another division would give other shares.", "zero_of_the_shifts": "The blank only adds HfO₂ to HfO₂, which should shift nothing, yet its vacuum step lies 0.26 ± 0.05 V from that of the stack with no layer, for an unknown cause. So the zero of these shifts is unsure by about that much, and those from the blank were mostly more negative than the measured ones. This layer's mean shift is negative from the blank and positive from the stack with no layer, so the calculation doesn't show which way it moves a threshold.", "threshold_shift_of_all_cells_V": {"mean": -0.256, "standard_error": 0.078, "cells": 124, "mean_from_the_stack_with_no_layer": 0.012}, "left_out_of_the_mean_because": "the gap was under 0.2 eV", "r2SCAN": {"vacuum_step_hafnia_less_silica_eV": -0.145, "slab_gap_eV": 0.015, "highest_filled_state_shares": {"O": 0.93, "Si": 0.0, "Hf": 0.04, "Lu": 0.02, "Sc": 0.0}, "lowest_empty_state_shares": {"O": 0.32, "Si": 0.68, "Hf": 0.0, "Lu": 0.0, "Sc": 0.0}, "threshold_shift_V": -1.415, "largest_force_left_eV_per_angstrom": 0.102, "dopants": {"Lu": {"effective_coordination_number": 5.21, "oxygen_bond_angstrom": 2.204, "share_of_its_oxygens_on_Si": 0.53, "share_of_its_oxygens_on_Hf": 0.7}, "Sc": {"effective_coordination_number": 4.74, "oxygen_bond_angstrom": 2.051, "share_of_its_oxygens_on_Si": 0.4, "share_of_its_oxygens_on_Hf": 0.6}}, "Si_O_Si_bridges": 37, "oxygens_on_one_Si": 20, "O_O_bonds": 0}, "structure_from_the_learned_potentials": {"cell_angstrom": [10.5, 10.5, 29.0], "elements": "O O Si O O O O Si Si O O Si O O O Si O O Si Si Si O O Si O O O Si O O Si Si O O O O O Si Si O O O Si Si O O Si O O Si O O O O O O O O O Si O Si Si O O O O Si Si O O Si O Hf O Hf O Hf Hf O O Hf Hf O O O O Hf O O O O O O O Hf O Hf O Hf O Hf O O Hf O O Hf O O O Hf O Hf O O O O O Hf O O O Hf O O O O Hf Hf O Hf Hf Hf O O O Hf O O O O O Hf O O Lu O Lu Sc Lu O Lu O O O O O O Lu O Lu O Sc", "tags": "01110100010100111001001000001100110001001010111011101010000110101111011111221112112122221122211211111212211122222222111112111212122112122221122211111111111111111111", "positions_angstrom": [[2.293, 9.936, 7.14], [7.762, 0.555, 9.997], [3.362, 7.861, 14.19], [2.97, 5.018, 10.926], [10.026, 10.475, 7.345], [9.88, 4.749, 13.202], [7.614, 9.796, 6.036], [3.198, 8.731, 6.546], [0.568, 2.601, 8.613], [4.21, 1.659, 12.359], [9.346, 1.275, 5.248], [3.788, 1.227, 10.903], [1.461, 1.271, 8.621], [9.196, 4.045, 5.38], [5.023, 4.939, 15.41], [6.316, 6.029, 9.719], [4.673, 8.456, 13.423], [6.15, 9.936, 8.192], [1.002, 10.329, 8.039], [7.914, 7.29, 14.467], [3.392, 6.002, 7.422], [3.493, 7.612, 7.698], [8.321, 2.538, 16.764], [0.441, 7.893, 5.745], [5.853, 1.203, 6.23], [0.282, 7.858, 7.387], [1.754, 5.787, 7.488], [6.083, 5.442, 6.687], [5.444, 7.046, 10.531], [4.991, 0.302, 10.3], [0.398, 6.431, 8.197], [9.341, 2.633, 6.169], [7.205, 5.037, 10.507], [3.597, 2.576, 9.975], [2.081, 8.043, 5.473], [0.166, 2.857, 7.071], [4.703, 9.292, 6.064], [2.992, 4.015, 9.628], [6.062, 10.117, 6.575], [10.09, 9.16, 5.164], [6.948, 8.096, 15.471], [6.029, 2.026, 8.691], [3.047, 4.986, 12.544], [9.2, 10.286, 5.94], [0.932, 9.429, 9.396], [1.443, 3.818, 9.211], [0.955, 10.052, 10.914], [9.614, 5.577, 7.602], [10.204, 0.575, 11.038], [5.13, 3.779, 14.267], [9.684, 2.464, 9.43], [6.267, 6.156, 8.13], [2.215, 8.956, 14.141], [4.55, 5.86, 6.22], [2.442, 0.288, 11.094], [10.116, 6.56, 5.233], [7.469, 5.895, 5.914], [5.995, 3.833, 6.691], [8.076, 2.392, 7.148], [6.275, 0.563, 9.369], [3.134, 6.52, 13.152], [9.087, 5.544, 6.025], [8.981, 1.521, 10.58], [3.85, 4.76, 8.391], [0.701, 8.93, 12.014], [4.518, 8.259, 18.455], [3.708, 7.446, 15.712], [0.573, 4.38, 14.178], [6.465, 2.39, 7.173], [8.397, 2.435, 11.725], [1.954, 4.091, 13.275], [0.699, 1.429, 14.964], [5.754, 1.966, 19.676], [7.119, 1.587, 18.179], [4.677, 0.509, 21.826], [8.169, 1.771, 23.405], [3.278, 1.483, 18.801], [8.003, 5.188, 19.636], [10.141, 6.419, 16.763], [6.415, 2.922, 23.834], [6.09, 4.636, 20.116], [8.191, 8.822, 19.55], [9.915, 4.356, 22.303], [9.903, 9.591, 20.192], [4.676, 5.759, 21.821], [9.922, 0.48, 23.78], [1.165, 0.514, 21.822], [4.671, 7.018, 23.403], [3.254, 3.487, 17.318], [8.205, 3.036, 19.296], [9.924, 8.172, 23.832], [8.172, 8.487, 22.019], [4.674, 8.486, 22.014], [1.666, 6.694, 17.912], [1.489, 9.807, 18.066], [4.67, 1.771, 23.406], [0.944, 2.896, 19.465], [4.963, 6.555, 19.819], [5.437, 0.336, 17.672], [3.973, 1.604, 16.653], [0.203, 2.97, 14.971], [1.166, 1.771, 23.404], [7.012, 7.02, 19.563], [1.166, 3.238, 22.013], [1.168, 7.022, 23.399], [2.876, 9.812, 20.211], [0.508, 4.69, 17.684], [9.839, 3.104, 18.141], [6.425, 0.48, 23.777], [4.669, 3.233, 22.011], [2.918, 5.729, 23.765], [9.922, 9.608, 22.306], [8.164, 5.764, 21.822], [2.917, 4.352, 22.3], [8.166, 3.237, 22.015], [1.16, 5.762, 21.819], [6.743, 3.606, 14.085], [4.569, 5.489, 18.239], [6.422, 9.612, 20.226], [2.574, 8.303, 18.793], [4.302, 10.417, 15.492], [2.919, 8.169, 23.831], [2.894, 6.853, 20.126], [1.378, 0.897, 19.486], [10.339, 1.167, 18.136], [6.42, 5.729, 23.778], [9.949, 4.93, 20.154], [6.419, 8.171, 23.836], [0.172, 9.219, 13.958], [6.424, 9.604, 22.308], [8.177, 0.513, 21.824], [1.387, 5.169, 19.529], [4.5, 3.455, 18.984], [6.418, 4.356, 22.305], [7.095, 6.451, 13.268], [9.916, 2.923, 23.832], [2.919, 0.48, 23.773], [8.171, 7.019, 23.407], [2.918, 2.92, 23.83], [3.048, 4.232, 20.189], [8.002, 10.171, 18.071], [1.171, 8.488, 22.009], [9.915, 5.73, 23.775], [2.922, 9.604, 22.306], [8.602, 6.068, 15.367], [8.483, 5.145, 17.715], [3.232, 0.533, 13.791], [4.299, 2.501, 14.787], [3.104, 5.415, 16.49], [4.77, 0.196, 19.695], [7.192, 4.294, 16.165], [1.069, 5.476, 15.279], [8.019, 4.286, 12.453], [2.091, 1.308, 15.794], [0.117, 8.147, 15.776], [9.382, 7.737, 18.16], [8.952, 8.26, 13.699], [5.763, 2.904, 17.264], [10.093, 0.278, 15.353], [5.342, 8.918, 16.474], [4.602, 4.53, 12.853], [10.022, 9.711, 17.228], [1.079, 0.784, 13.522], [5.36, 6.877, 12.52]]}, "structure_after_r2SCAN": {"cell_angstrom": [10.5, 10.5, 29.0], "elements": "O O Si O O O O Si Si O O Si O O O Si O O Si Si Si O O Si O O O Si O O Si Si O O O O O Si Si O O O Si Si O O Si O O Si O O O O O O O O O Si O Si Si O O O O Si Si O O Si O Hf O Hf O Hf Hf O O Hf Hf O O O O Hf O O O O O O O Hf O Hf O Hf O Hf O O Hf O O Hf O O O Hf O Hf O O O O O Hf O O O Hf O O O O Hf Hf O Hf Hf Hf O O O Hf O O O O O Hf O O Lu O Lu Sc Lu O Lu O O O O O O Lu O Lu O Sc", "tags": "01110100010100111001001000001100110001001010111011101010000110101111011111221112112122221122211211111212211122222222111112111212122112122221122211111111111111111111", "positions_angstrom": [[2.293, 9.936, 7.14], [7.762, 0.585, 10.015], [3.485, 7.888, 14.184], [3.063, 4.966, 10.944], [10.026, 10.475, 7.345], [10.088, 4.852, 13.165], [7.614, 9.796, 6.036], [3.198, 8.731, 6.546], [0.568, 2.601, 8.613], [4.152, 1.718, 12.315], [9.346, 1.275, 5.248], [3.774, 1.219, 10.87], [1.461, 1.271, 8.621], [9.196, 4.045, 5.38], [5.146, 4.982, 15.422], [6.466, 6.055, 9.717], [4.767, 8.528, 13.4], [6.15, 9.936, 8.192], [1.002, 10.329, 8.039], [8.031, 7.331, 14.504], [3.392, 6.002, 7.422], [3.493, 7.612, 7.698], [8.464, 2.634, 16.848], [0.441, 7.893, 5.745], [5.853, 1.203, 6.23], [0.282, 7.858, 7.387], [1.754, 5.787, 7.488], [6.083, 5.442, 6.687], [5.551, 6.998, 10.561], [5.008, 0.304, 10.313], [0.398, 6.431, 8.197], [9.341, 2.633, 6.169], [7.495, 5.145, 10.433], [3.597, 2.535, 9.894], [2.081, 8.043, 5.473], [0.166, 2.857, 7.071], [4.703, 9.292, 6.064], [3.014, 3.993, 9.628], [6.062, 10.117, 6.575], [10.09, 9.16, 5.164], [7.02, 8.092, 15.493], [6.029, 2.026, 8.691], [3.221, 4.987, 12.56], [9.2, 10.286, 5.94], [0.902, 9.417, 9.388], [1.447, 3.829, 9.217], [0.954, 10.054, 10.916], [9.614, 5.577, 7.602], [10.205, 0.58, 11.044], [5.316, 3.829, 14.288], [9.686, 2.463, 9.42], [6.267, 6.156, 8.13], [2.305, 8.945, 14.123], [4.55, 5.86, 6.22], [2.444, 0.27, 11.016], [10.116, 6.56, 5.233], [7.469, 5.895, 5.914], [5.995, 3.833, 6.691], [8.076, 2.392, 7.148], [6.281, 0.568, 9.375], [3.306, 6.536, 13.141], [9.087, 5.544, 6.025], [8.99, 1.544, 10.597], [3.85, 4.76, 8.391], [0.727, 8.938, 12.026], [4.647, 8.331, 18.516], [3.861, 7.484, 15.698], [0.734, 4.451, 14.194], [6.465, 2.39, 7.173], [8.444, 2.499, 11.729], [2.141, 4.129, 13.349], [0.831, 1.496, 14.943], [5.868, 2.049, 19.73], [7.245, 1.676, 18.24], [4.808, 0.615, 21.885], [8.3, 1.877, 23.464], [3.404, 1.571, 18.841], [8.124, 5.262, 19.7], [10.275, 6.502, 16.827], [6.546, 3.028, 23.893], [6.202, 4.722, 20.161], [8.314, 8.91, 19.603], [10.046, 4.463, 22.362], [10.031, 9.716, 20.246], [4.807, 5.865, 21.88], [10.053, 0.586, 23.838], [1.297, 0.62, 21.881], [4.802, 7.124, 23.462], [3.389, 3.536, 17.319], [8.321, 3.114, 19.366], [10.056, 8.278, 23.891], [8.303, 8.593, 22.078], [4.805, 8.592, 22.073], [1.789, 6.79, 17.956], [1.608, 9.867, 18.13], [4.801, 1.877, 23.464], [1.06, 2.949, 19.588], [5.091, 6.619, 19.865], [5.57, 0.406, 17.71], [4.126, 1.671, 16.659], [0.318, 3.033, 14.933], [1.298, 1.878, 23.463], [7.133, 7.101, 19.616], [1.297, 3.344, 22.072], [1.299, 7.128, 23.458], [3.006, 9.9, 20.265], [0.66, 4.762, 17.758], [9.981, 3.197, 18.243], [6.557, 0.587, 23.836], [4.8, 3.339, 22.07], [3.05, 5.835, 23.824], [10.053, 9.715, 22.365], [8.296, 5.87, 21.881], [3.049, 4.458, 22.359], [8.298, 3.343, 22.074], [1.292, 5.868, 21.878], [6.938, 3.695, 14.137], [4.672, 5.559, 18.278], [6.553, 9.705, 20.282], [2.708, 8.383, 18.855], [4.406, 10.448, 15.54], [3.05, 8.275, 23.89], [3.01, 6.94, 20.187], [1.51, 0.956, 19.549], [10.531, 1.281, 18.145], [6.551, 5.835, 23.837], [10.08, 5.001, 20.201], [6.55, 8.277, 23.895], [0.268, 9.272, 13.996], [6.556, 9.71, 22.367], [8.308, 0.62, 21.883], [1.524, 5.305, 19.602], [4.608, 3.52, 19.025], [6.549, 4.462, 22.364], [7.244, 6.488, 13.283], [10.048, 3.029, 23.891], [3.05, 0.586, 23.832], [8.302, 7.125, 23.466], [3.049, 3.027, 23.889], [3.174, 4.336, 20.23], [8.156, 10.272, 18.141], [1.302, 8.595, 22.068], [10.047, 5.836, 23.834], [3.053, 9.711, 22.364], [8.744, 6.132, 15.406], [8.627, 5.237, 17.785], [3.358, 0.526, 13.82], [4.541, 2.507, 14.783], [3.234, 5.485, 16.536], [4.896, 0.277, 19.74], [7.323, 4.373, 16.239], [1.198, 5.536, 15.319], [8.192, 4.393, 12.472], [2.241, 1.394, 15.748], [0.221, 8.222, 15.815], [9.512, 7.835, 18.213], [9.03, 8.349, 13.753], [5.894, 2.978, 17.32], [10.226, 0.358, 15.371], [5.459, 8.975, 16.524], [4.785, 4.546, 12.85], [10.152, 9.817, 17.266], [1.199, 0.814, 13.508], [5.496, 6.928, 12.561]]}, "run_times": ["melt and quench of 2 cells with the learned potential PET-MAD, 64 runs (164 atoms): 2,024 to 5,140 s each on 4 vCPUs (AMD EPYC, Intel Xeon).", "r²SCAN relaxation, 128 runs (164 atoms): 130 to 1,020 s each on 16 vCPUs (AMD EPYC, Intel Xeon).", "HSE06 single point, 4 runs (164 atoms): 425 to 596 s each on 16 vCPUs (AMD EPYC)."]}